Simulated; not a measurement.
{"formula": "LiPaF6", "space_group": "R-3", "property": "effective masses", "method": {"name": "r²SCAN without spin–orbit coupling or phonons, as the bare bands' conductivity masses, averaged over each edge's carriers at 300 K", "program": "The DFT code and BoltzTraP2 26.3.1"}, "notes": ["A carrier's mass is the harmonic mean over directions.", "The distance to the next band is the least at one k-point, among the states within 0.1 eV of the edge.", "Values are capped at 50 mₑ. A heavier mass is only rough, and the interpolation's noise can make it far too light.", "In reality an actinide's 5f bands are much changed by spin–orbit coupling and by correlation, which are left out, so the figures for any edge that is made of them are only a rough guide.", "Coordinates of k are in the reciprocal axes of the conventional cell.", "The remaining notes are on the crystal's structure and ground state.", "Few compounds of Pa have been made, so a missing competing phase is likelier than usual.", "Where empty 5f levels set the gap, that in r²SCAN can be far narrower than a hybrid functional's, and we haven't tested it against measurement.", "With spin–orbit coupling a gap in r²SCAN is usually too narrow, so it needn't be nearer the real one than the gap without."], "caution": "Some of these results are doubtful; see the notes after them.", "values": {"electron_mass_mₑ": "over 50", "electron_masses_by_direction_mₑ": {"in the ab plane": "over 50", "along c": "over 50"}, "electron_density_of_states_mass_mₑ": "over 50", "conduction_bottom_at": "zone-boundary point k = (0.5, 0, 0.5)", "distance_to_the_next_conduction_band_eV": 0.5, "hole_mass_mₑ": 2.9, "hole_masses_by_direction_mₑ": {"in the ab plane": 3.3, "along c": 2.3}, "hole_density_of_states_mass_mₑ": 8.2, "effective_density_of_valence_states_at_300_K_per_cm3": 5.9e+20, "valence_top_at": "zone-boundary point k = (0.5, 0, 0.5)", "distance_to_the_next_valence_band_eV": 0.11}, "structure": {"cell": {"a": 5.208, "c": 14.435}, "sites": [["Li", "3a", 0, 0, 0], ["Pa", "3b", 0, 0, 0.5], ["F", "18f", 0.0338, 0.3453, 0.5844]], "relaxed_in": "r²SCAN", "starting_structure": "a calculated one from the Open Quantum Materials Database"}, "ground_state": {"method": "r²SCAN", "program": "dft", "energy_above_hull_meV_per_atom": 0, "magnetic_order": "none"}, "notes_on_the_results": {"notes": ["Electrons, whose edge lies at the zone-boundary point k = (0.5, 0, 0.5): 510 mₑ in the ab plane and 1500 along c, with a harmonic mean of 650. Their density-of-states mass, with all bands and valleys, is 66 mₑ. At the edge's own wavevector, the next band lies 0.56 eV higher. Among the states within 0.1 eV of the edge, that vertical distance falls to about 0.50 eV."], "on_the_method": {"known_error": "We have no test on bands as narrow as its electrons', whose masses depend strongly on the functional, and whose real carriers often hop as small polarons."}}, "run_times": {"this_property": ["r²SCAN single point with band energies (8 atoms, 98 k-points, bands at 78 k-points): 7 s on 4 vCPUs (AMD EPYC).", "r²SCAN single point with band energies, 4 runs (8 atoms, 98 k-points): from 5 s (bands at 269 k-points) to 10 s (bands at 320 k-points) on 16 vCPUs (AMD EPYC), summing to 29 s.", "BoltzTraP2, band interpolation and Boltzmann transport (8 atoms, 4 bands, 607 irreducible k-points): 13 s on 4 vCPUs (Intel Xeon).", "Together these used 9.1 vCPU-minutes."]}}